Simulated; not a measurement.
{"material": "amorphous Ga₂Ti₂O₇ on monolayer MoSe₂", "family": "amorphous insulators on monolayer channels", "design": {"channel": "MoSe2", "host": "Ga", "guest": "Ti", "share": 0.5, "nitrogen": 0}, "what": "one periodic stack of amorphous Ga₂Ti₂O₇ and monolayer MoSe₂, with two interfaces", "formula": "Ga24Mo12Ti24H8O88Se24", "method": "A stack is periodic, with one perfect trigonal prismatic sheet of 12 formula units between the two faces of a film of the insulator. The film was melted and quenched alone by the learned potential PET-MAD, with every mass set to 25 u, and four hydrogens on each face, which extra anions balance (two H₂O in an oxide). Restraints kept it within 21 Å, the anions apart, and each hydrogen on an anion near its face. That potential, with D3's dispersion, laid the sheet on the film and set the stack's height. Then r²SCAN+rVV10 relaxed its atoms for up to about eight steps at Γ, and r²SCAN at one other k-point lined up the sheet and the film's middle by the potentials at their atoms. The insulator's edges are medians over 6 cells of the glass alone, which PET-MAD quenched and r²SCAN relaxed. They are from PBE0 with 1/ε∞ of exact exchange, in one snapshot of PET-MAD's zero-point and 300 K vibrations. The sheet is cut from the 2H crystal, as r²SCAN+rVV10 relaxes that. Its edges are the free sheet's in HSE06, each moved as spin–orbit coupling moves r²SCAN's. The code is our DFT code, but for the crystal, the spin–orbit shifts and the glass's ε∞, which are VASP's.", "check_against_measurements": {"summary": "This method failed its check, against 20 barriers for holes by photoemission on MoS₂ and WS₂ of one or more layers. A change of insulator was 1.31 eV off (root mean square), where 0.5 was allowed and predicting no change gives 1.28. The values were 1.0 eV off, and the worst, one each of TiO₂ and ZnO, 2.5 eV. Three changes of channel on silica were 0.95 eV off, against 0.57. Six conduction edges by internal photoemission were from 0.4 eV too low to 1.4 eV too high. These figures are from before hydrogen was tethered to the anions in the melt. The channel's gap, which the barrier for electrons subtracts, is unchecked, as are the density, the permittivity and the bonds.", "properties": {}}, "caveats": ["The barriers rest on the dipoles of the film's faces, which the potential and the assumed amount of hydrogen set, and the standard errors leave that out. The potential feels no long-range field, and nothing keeps a film unpolarised. So a stack's barriers are for the film's middle, between faces whose own can differ by 2 eV. An insulator that is grown on a sheet may meet it quite differently, and its screening of the sheet's gap isn't included.", "A stack has a gap if r²SCAN gives it over 0.3 eV at its one k-point. The others are averaged in, and the mean is unsound if they are the majority.", "By our own rule, a cell is partly crystallised if its cations' strongest Bragg peak is over half a perfect crystal's. Glassy ones have 0.15 to 0.4 of it, and some lie between.", "The hybrid's gaps of these glasses can miss those of real films by about 2 eV either way. Silica's is 9.9 eV against a measured 8.9 (Afanas'ev and Stesmans, 2000).", "The quick quench leaves defects in some films, such as molecules of water, or silicon with under four anions."], "this_stack": {"electron_barrier_ev": 0.753, "hole_barrier_ev": 2.81, "r2scan_gap_at_one_k_point_ev": 1.511}, "mean_of_all_stacks": {"electron_barrier_ev": 0.623, "hole_barrier_ev": 2.94, "percent_with_a_gap": 100.0}, "partly_crystallised": false, "strongest_bragg_peak_of_the_cations": 0.179, "closest_pair_across_without_hydrogen": {"atoms": "Se–O", "angstrom": 3.01}, "hydrogens_on_no_anion": 0, "oxygens_with_two_or_more_hydrogens": 1, "quench_ps": 15.3, "structure_from_learned_potential": {"lattice_angstrom": [[11.46, 0.0, 0.0], [-5.73, 9.924, 0.0], [0.0, 0.0, 24.708]], "sites_fractional": [["Mo", 0.1769, 0.6699, 0.0596], ["Se", 0.8416, 0.3343, 0.994], ["Se", 0.8435, 0.3365, 0.1266], ["Mo", 0.3436, 0.0033, 0.0595], ["Se", 0.0106, 0.6708, 0.993], ["Se", 0.0104, 0.6713, 0.1264], ["Mo", 0.1777, 0.17, 0.0589], ["Se", 0.8443, 0.837, 0.9913], ["Se", 0.8446, 0.8363, 0.1243], ["Mo", 0.3439, 0.5043, 0.0591], ["Se", 0.0113, 0.171, 0.9917], ["Se", 0.0106, 0.169, 0.1259], ["Mo", 0.51, 0.8357, 0.059], ["Se", 0.1764, 0.5031, 0.9924], ["Se", 0.177, 0.5034, 0.1264], ["Mo", 0.5112, 0.3366, 0.059], ["Se", 0.1787, 0.0044, 0.992], ["Se", 0.177, 0.0037, 0.1259], ["Mo", 0.6765, 0.6697, 0.0584], ["Se", 0.3444, 0.3374, 0.992], ["Se", 0.3452, 0.3383, 0.1249], ["Mo", 0.8443, 0.0033, 0.0582], ["Se", 0.5094, 0.6694, 0.9919], ["Se", 0.5111, 0.6704, 0.1262], ["Mo", 0.675, 0.1685, 0.06], ["Se", 0.3432, 0.8363, 0.9923], ["Se", 0.344, 0.8364, 0.1266], ["Mo", 0.8433, 0.504, 0.0598], ["Se", 0.5101, 0.1692, 0.9922], ["Se", 0.5093, 0.1699, 0.1268], ["Mo", 0.0118, 0.8379, 0.0586], ["Se", 0.6777, 0.503, 0.9918], ["Se", 0.6766, 0.5044, 0.1262], ["Mo", 0.011, 0.3364, 0.0596], ["Se", 0.6762, 0.0036, 0.9921], ["Se", 0.6775, 0.0016, 0.1255], ["Ga", 0.6078, 0.0888, 0.6669], ["Ti", 0.7944, 0.6522, 0.7739], ["Ga", 0.3587, 0.4533, 0.4507], ["O", 0.4264, 0.6299, 0.6192], ["Ga", 0.8176, 0.1168, 0.3876], ["Ti", 0.8271, 0.4056, 0.3512], ["Ti", 0.7, 0.3974, 0.6816], ["O", 0.1512, 0.8068, 0.3559], ["O", 0.5623, 0.7811, 0.52], ["O", 0.7418, 0.5583, 0.7114], ["O", 0.3107, 0.3491, 0.621], ["O", 0.6365, 0.0503, 0.2526], ["Ti", 0.4127, 0.9442, 0.7836], ["Ga", 0.1711, 0.3684, 0.7798], ["Ti", 0.9796, 0.4915, 0.8223], ["O", 0.4962, 0.8024, 0.3022], ["O", 0.9165, 0.9011, 0.6266], ["O", 0.6628, 0.8287, 0.8906], ["O", 0.3965, 0.0387, 0.4149], ["Ti", 0.9742, 0.9792, 0.3473], ["O", 0.9674, 0.0862, 0.4064], ["Ga", 0.9547, 0.6942, 0.3426], ["O", 0.1112, 0.4579, 0.6368], ["O", 0.3691, 0.797, 0.3992], ["O", 0.2263, 0.3481, 0.7106], ["O", 0.8272, 0.0067, 0.3256], ["O", 0.4925, 0.8082, 0.8009], ["O", 0.9843, 0.3035, 0.7392], ["O", 0.36, 0.2655, 0.8349], ["O", 0.0865, 0.1989, 0.8103], ["O", 0.7113, 0.3022, 0.2993], ["Ga", 0.1708, 0.7152, 0.4155], ["Ga", 0.8418, 0.8393, 0.5572], ["O", 0.2538, 0.7662, 0.7912], ["O", 0.4695, 0.096, 0.6265], ["Ga", 0.9456, 0.3322, 0.6705], ["O", 0.1337, 0.1914, 0.5268], ["O", 0.1983, 0.8281, 0.4737], ["O", 0.4765, 0.4624, 0.519], ["Ti", 0.6375, 0.7611, 0.4547], ["Ti", 0.2892, 0.2315, 0.6883], ["O", 0.1504, 0.5077, 0.8066], ["O", 0.2105, 0.9043, 0.7039], ["O", 0.6309, 0.0746, 0.3657], ["O", 0.4787, 0.3917, 0.417], ["Ti", 0.2965, 0.3069, 0.5505], ["Ga", 0.6582, 0.8652, 0.7684], ["O", 0.4502, 0.3221, 0.7255], ["O", 0.5782, 0.9408, 0.6146], ["O", 0.9702, 0.8084, 0.7335], ["O", 0.087, 0.993, 0.8636], ["O", 0.2091, 0.1739, 0.2338], ["Ga", 0.5761, 0.1306, 0.3056], ["Ti", 0.4268, 0.6819, 0.3567], ["O", 0.2615, 0.9546, 0.5569], ["O", 0.8511, 0.4174, 0.6537], ["O", 0.627, 0.8723, 0.4091], ["O", 0.4601, 0.3557, 0.3025], ["O", 0.7326, 0.8412, 0.2329], ["O", 0.6604, 0.2321, 0.7193], ["Ga", 0.9449, 0.1319, 0.7616], ["O", 0.5942, 0.3628, 0.6215], ["O", 0.1957, 0.3299, 0.4198], ["O", 0.2128, 0.0781, 0.6411], ["Ti", 0.515, 0.9577, 0.4226], ["O", 0.7481, 0.7778, 0.7879], ["O", 0.7634, 0.3555, 0.4226], ["O", 0.1422, 0.5477, 0.4381], ["O", 0.8272, 0.3379, 0.8177], ["O", 0.9677, 0.6524, 0.4258], ["O", 0.9485, 0.3527, 0.5081], ["O", 0.9362, 0.0292, 0.7028], ["O", 0.7575, 0.5412, 0.3462], ["O", 0.9984, 0.5158, 0.8942], ["O", 0.1731, 0.1009, 0.737], ["O", 0.0875, 0.7858, 0.6198], ["Ti", 0.4666, 0.409, 0.7934], ["Ti", 0.519, 0.6267, 0.5606], ["O", 0.7926, 0.9813, 0.5692], ["O", 0.31, 0.7903, 0.6336], ["O", 0.9301, 0.8416, 0.3916], ["O", 0.9477, 0.7672, 0.5257], ["Ga", 0.4601, 0.7891, 0.6658], ["O", 0.4566, 0.6265, 0.4326], ["Ti", 0.2123, 0.1036, 0.8137], ["Ti", 0.8854, 0.7346, 0.4545], ["Ga", 0.3312, 0.6484, 0.7841], ["O", 0.7002, 0.6178, 0.4519], ["Ti", 0.2821, 0.9396, 0.632], ["O", 0.7432, 0.1108, 0.4594], ["O", 0.2632, 0.54, 0.3429], ["Ga", 0.3161, 0.1936, 0.2897], ["O", 0.2945, 0.0077, 0.8026], ["Ga", 0.2803, 0.4892, 0.6601], ["O", 0.2681, 0.4598, 0.5204], ["O", 0.3664, 0.4958, 0.7975], ["Ga", 0.7051, 0.1807, 0.7866], ["O", 0.5483, 0.0727, 0.8211], ["Ti", 0.7808, 0.2807, 0.4858], ["O", 0.6837, 0.6819, 0.5794], ["O", 0.8019, 0.1434, 0.6578], ["Ti", 0.5729, 0.4812, 0.3492], ["Ti", 0.5491, 0.2357, 0.571], ["Ga", 0.6005, 0.4387, 0.4733], ["Ti", 0.3055, 0.0172, 0.484], ["Ti", 0.7964, 0.9747, 0.6478], ["O", 0.8136, 0.8589, 0.4818], ["O", 0.6501, 0.8491, 0.6916], ["Ti", 0.0497, 0.9448, 0.6831], ["O", 0.1702, 0.0715, 0.3385], ["Ga", 0.1151, 0.4216, 0.3829], ["O", 0.4871, 0.9516, 0.7143], ["O", 0.6673, 0.358, 0.5149], ["Ga", 0.125, 0.6378, 0.6333], ["Ti", 0.1064, 0.7544, 0.7485], ["Ti", 0.6359, 0.9907, 0.5449], ["O", 0.5556, 0.6227, 0.3406], ["O", 0.9352, 0.303, 0.3667], ["O", 0.6755, 0.1687, 0.5556], ["O", 0.9502, 0.6328, 0.8005], ["O", 0.3485, 0.6371, 0.7102], ["O", 0.6429, 0.5122, 0.8109], ["O", 0.0746, 0.6209, 0.7066], ["O", 0.9815, 0.5485, 0.3283], ["O", 0.1167, 0.6194, 0.5554], ["Ga", 0.2706, 0.9856, 0.3585], ["Ga", 0.1221, 0.4919, 0.5114], ["Ga", 0.1095, 0.7768, 0.5432], ["O", 0.1916, 0.0576, 0.4533], ["O", 0.7652, 0.0535, 0.7804], ["O", 0.9414, 0.8211, 0.2932], ["Ga", 0.6681, 0.9112, 0.2829], ["O", 0.3947, 0.0798, 0.3019], ["O", 0.3954, 0.2052, 0.5326], ["O", 0.4922, 0.9688, 0.4961], ["Ga", 0.1079, 0.1595, 0.4534], ["H", 0.8584, 0.7858, 0.2723], ["H", 0.8172, 0.9124, 0.2195], ["H", 0.2488, 0.2541, 0.2118], ["H", 0.7144, 0.1245, 0.2359], ["H", 0.9203, 0.4596, 0.9161], ["H", 0.5851, 0.8179, 0.8706], ["H", 0.0932, 0.9171, 0.8767], ["H", 0.7039, 0.7934, 0.8662]]}, "structure_after_r2scan": {"lattice_angstrom": [[11.46, 0.0, 0.0], [-5.73, 9.924, 0.0], [0.0, 0.0, 24.708]], "sites_fractional": [["Mo", 0.1987, 0.6918, 0.0583], ["Se", 0.8626, 0.3559, 0.994], ["Se", 0.866, 0.359, 0.1262], ["Mo", 0.366, 0.0256, 0.0582], ["Se", 0.0326, 0.6934, 0.9914], ["Se", 0.0334, 0.6936, 0.126], ["Mo", 0.1989, 0.1915, 0.0578], ["Se", 0.8661, 0.8592, 0.9906], ["Se", 0.8669, 0.8593, 0.1245], ["Mo", 0.3657, 0.5264, 0.0578], ["Se", 0.033, 0.1928, 0.9904], ["Se", 0.0329, 0.1916, 0.1255], ["Mo", 0.5324, 0.8583, 0.0582], ["Se", 0.1986, 0.5253, 0.9908], ["Se", 0.1997, 0.5257, 0.1257], ["Mo", 0.5337, 0.3592, 0.0584], ["Se", 0.2003, 0.0258, 0.9905], ["Se", 0.1994, 0.0251, 0.1252], ["Mo", 0.6986, 0.692, 0.058], ["Se", 0.3667, 0.359, 0.9908], ["Se", 0.3664, 0.3602, 0.1244], ["Mo", 0.8665, 0.0266, 0.0577], ["Se", 0.5323, 0.6923, 0.9905], ["Se", 0.5319, 0.6916, 0.1255], ["Mo", 0.6965, 0.1905, 0.0595], ["Se", 0.3655, 0.8584, 0.9909], ["Se", 0.3658, 0.8585, 0.1256], ["Mo", 0.8659, 0.5271, 0.0591], ["Se", 0.5326, 0.1921, 0.9911], ["Se", 0.5306, 0.1918, 0.1265], ["Mo", 0.0337, 0.8597, 0.058], ["Se", 0.6999, 0.5256, 0.991], ["Se", 0.6991, 0.5268, 0.126], ["Mo", 0.0334, 0.3585, 0.0586], ["Se", 0.6985, 0.0264, 0.9913], ["Se", 0.6994, 0.0242, 0.1254], ["Ga", 0.6012, 0.0828, 0.6705], ["Ti", 0.7873, 0.6419, 0.7735], ["Ga", 0.3892, 0.429, 0.4415], ["O", 0.4154, 0.627, 0.6125], ["Ga", 0.8188, 0.1178, 0.3875], ["Ti", 0.8336, 0.407, 0.3501], ["Ti", 0.6857, 0.3874, 0.6821], ["O", 0.1573, 0.8148, 0.3595], ["O", 0.5446, 0.8, 0.5141], ["O", 0.7365, 0.5511, 0.71], ["O", 0.2985, 0.3383, 0.622], ["O", 0.6119, 0.0355, 0.2557], ["Ti", 0.4091, 0.934, 0.7855], ["Ga", 0.1599, 0.3566, 0.7792], ["Ti", 0.9761, 0.4892, 0.8237], ["O", 0.4875, 0.791, 0.3078], ["O", 0.875, 0.8569, 0.6274], ["O", 0.6882, 0.8802, 0.8681], ["O", 0.4062, 0.0285, 0.4146], ["Ti", 0.9704, 0.9814, 0.3451], ["O", 0.9726, 0.0945, 0.4043], ["Ga", 0.967, 0.6974, 0.3424], ["O", 0.1003, 0.4499, 0.6386], ["O", 0.3666, 0.7853, 0.4099], ["O", 0.2198, 0.3405, 0.7109], ["O", 0.8206, 0.0073, 0.3262], ["O", 0.4781, 0.7968, 0.7998], ["O", 0.9748, 0.289, 0.7379], ["O", 0.3578, 0.2594, 0.8358], ["O", 0.0784, 0.1873, 0.8094], ["O", 0.7088, 0.2962, 0.303], ["Ga", 0.1745, 0.72, 0.4193], ["Ga", 0.8139, 0.8178, 0.5562], ["O", 0.244, 0.7548, 0.7911], ["O", 0.4697, 0.0975, 0.6289], ["Ga", 0.9322, 0.3204, 0.6706], ["O", 0.1259, 0.1675, 0.522], ["O", 0.1843, 0.8267, 0.4772], ["O", 0.4303, 0.4253, 0.5159], ["Ti", 0.6379, 0.7544, 0.4568], ["Ti", 0.2827, 0.2233, 0.6893], ["O", 0.1401, 0.4976, 0.8035], ["O", 0.2084, 0.8983, 0.7061], ["O", 0.6294, 0.0643, 0.3658], ["O", 0.5059, 0.3809, 0.4093], ["Ti", 0.2642, 0.3162, 0.5499], ["Ga", 0.6523, 0.8589, 0.7769], ["O", 0.4493, 0.3225, 0.7243], ["O", 0.5564, 0.9284, 0.6153], ["O", 0.9647, 0.8013, 0.7323], ["O", 0.0745, 0.9759, 0.8606], ["O", 0.2086, 0.1756, 0.2293], ["Ga", 0.5666, 0.1259, 0.3103], ["Ti", 0.4289, 0.6839, 0.3652], ["O", 0.2571, 0.9462, 0.561], ["O", 0.8355, 0.4027, 0.6533], ["O", 0.6133, 0.8487, 0.4062], ["O", 0.4534, 0.3579, 0.2956], ["O", 0.7162, 0.8246, 0.2393], ["O", 0.6528, 0.2262, 0.7222], ["Ga", 0.9426, 0.1183, 0.7581], ["O", 0.5842, 0.3613, 0.6214], ["O", 0.2094, 0.3299, 0.4239], ["O", 0.2015, 0.0656, 0.6425], ["Ti", 0.5176, 0.9558, 0.4266], ["O", 0.7455, 0.7698, 0.7841], ["O", 0.7541, 0.3575, 0.4235], ["O", 0.1293, 0.5465, 0.444], ["O", 0.8266, 0.3328, 0.8197], ["O", 0.9605, 0.6476, 0.4215], ["O", 0.938, 0.3401, 0.5099], ["O", 0.9393, 0.0233, 0.6969], ["O", 0.759, 0.5376, 0.3438], ["O", 0.0067, 0.523, 0.8943], ["O", 0.1834, 0.1017, 0.7408], ["O", 0.0725, 0.7972, 0.6248], ["Ti", 0.4591, 0.4012, 0.7928], ["Ti", 0.4681, 0.6149, 0.5434], ["O", 0.7752, 0.9648, 0.5729], ["O", 0.2926, 0.78, 0.6348], ["O", 0.9497, 0.8603, 0.3951], ["O", 0.9348, 0.7621, 0.5269], ["Ga", 0.4482, 0.7784, 0.6651], ["O", 0.4509, 0.6072, 0.4494], ["Ti", 0.2106, 0.0955, 0.815], ["Ti", 0.8932, 0.7421, 0.4532], ["Ga", 0.3206, 0.6364, 0.7825], ["O", 0.7105, 0.6184, 0.4481], ["Ti", 0.2879, 0.9452, 0.636], ["O", 0.7286, 0.0981, 0.4577], ["O", 0.2649, 0.5396, 0.3523], ["Ga", 0.3112, 0.1894, 0.286], ["O", 0.2929, 0.9977, 0.806], ["Ga", 0.2734, 0.4793, 0.6576], ["O", 0.2368, 0.4612, 0.5369], ["O", 0.3578, 0.4871, 0.797], ["Ga", 0.7072, 0.1762, 0.7874], ["O", 0.5504, 0.0616, 0.821], ["Ti", 0.7705, 0.2647, 0.4901], ["O", 0.6391, 0.6621, 0.5514], ["O", 0.7876, 0.1302, 0.6582], ["Ti", 0.5766, 0.478, 0.3409], ["Ti", 0.553, 0.2389, 0.5694], ["Ga", 0.6586, 0.4358, 0.453], ["Ti", 0.3276, 0.0151, 0.4892], ["Ti", 0.7855, 0.9591, 0.6525], ["O", 0.809, 0.8619, 0.4808], ["O", 0.6387, 0.8428, 0.6948], ["Ti", 0.0337, 0.9108, 0.6729], ["O", 0.158, 0.0754, 0.3332], ["Ga", 0.1199, 0.4204, 0.3921], ["O", 0.4723, 0.943, 0.714], ["O", 0.6771, 0.3638, 0.5164], ["Ga", 0.1146, 0.6284, 0.6364], ["Ti", 0.1009, 0.7515, 0.7501], ["Ti", 0.624, 0.9757, 0.5493], ["O", 0.5494, 0.6131, 0.3518], ["O", 0.9363, 0.3086, 0.3735], ["O", 0.675, 0.1647, 0.5557], ["O", 0.9422, 0.6269, 0.8014], ["O", 0.341, 0.6257, 0.708], ["O", 0.6355, 0.5041, 0.8102], ["O", 0.0612, 0.6159, 0.7073], ["O", 0.9834, 0.5484, 0.3237], ["O", 0.085, 0.6152, 0.5607], ["Ga", 0.258, 0.0005, 0.3705], ["Ga", 0.1011, 0.4943, 0.5169], ["Ga", 0.0982, 0.782, 0.5477], ["O", 0.222, 0.0662, 0.4387], ["O", 0.7632, 0.0476, 0.7763], ["O", 0.934, 0.8149, 0.2968], ["Ga", 0.6574, 0.907, 0.2859], ["O", 0.3888, 0.087, 0.3104], ["O", 0.4058, 0.1818, 0.5275], ["O", 0.4785, 0.9812, 0.4992], ["Ga", 0.1194, 0.1473, 0.4484], ["H", 0.8531, 0.778, 0.2745], ["H", 0.7883, 0.8884, 0.2166], ["H", 0.2528, 0.2578, 0.2085], ["H", 0.6701, 0.095, 0.2277], ["H", 0.9371, 0.4575, 0.9182], ["H", 0.5965, 0.8307, 0.8811], ["H", 0.083, 0.902, 0.8747], ["H", 0.7279, 0.824, 0.8741]]}, "definitions": "The barrier for holes is the channel's valence edge less the insulator's, and that for electrons is the insulator's conduction edge less the channel's. By our own rule, the glass's valence edge passes over one filled level for every 20 anions, which in oxides usually puts it 0.2 to 0.7 eV under the highest, and with nitrogen can put it further. Its conduction edge passes over up to as many empty levels that are spread over fewer than ten atoms.", "run_times": ["r²SCAN and HSE06 on the channel in our DFT code, 2 runs (3 to 12 atoms): 10 to 58 s each on 16 vCPUs (AMD EPYC).", "melt, quench and vibrations of the glass with PET-MAD, 6 runs (110 atoms): 2,395 to 4,242 s each on 4 vCPUs (AMD EPYC).", "r²SCAN relaxation of the glass in our DFT code, 6 runs (110 atoms): 220 to 949 s each on 16 vCPUs (AMD EPYC, Intel Xeon).", "levels of the glass in our DFT code, once with HSE06 and twice with dielectric-dependent PBE0, 6 runs (110 atoms): 337 to 811 s each on 16 vCPUs (AMD EPYC, Intel Xeon).", "melt and quench of the film with PET-MAD, 16 runs (144 atoms): 2,376 to 3,022 s each on 4 vCPUs (AMD EPYC).", "relaxation of the sheet on the film with PET-MAD and D3, 16 runs (180 atoms): 436 to 710 s each on 4 vCPUs (AMD EPYC).", "r²SCAN+rVV10 relaxation of the stack in our DFT code, 16 runs (180 atoms): 80 to 238 s each on 16 vCPUs (AMD EPYC, Intel Xeon)."]}